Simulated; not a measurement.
{"formula": "As2S3", "space_group": "Pnma", "property": "relaxed structure and formation energy", "method": {"name": "r²SCAN+rVV10", "program": "dft", "known_error": "On crystals of molecules or chains in our tests, it missed measured formation enthalpies by 0.07 eV per atom and volumes by 3% on average. Its competing phases and elements may have used any of our builds. Put on one zero, their energies agreed within 0.13 meV per atom in nine of ten, but about one magnetic run in fifty ended in another state."}, "notes": ["The hull is built from a list of measured and predicted phases of these elements, in the same method. Most of those were relaxed by a learned potential and then loosely by DFT, which in a few left the potential's cell as it was.", "A label such as As1 counts that element's sites, in the structure's order.", "The formation energy is relative to grey As and orthorhombic S₈.", "The gap in r²SCAN+rVV10 is typically 20 to 30% too narrow, by our tests."], "caution": "Some of these results are doubtful; see the notes after them.", "values": {"formation_energy_eV_per_atom": -0.126, "energy_above_hull_meV_per_atom": 46, "cohesive_energy_eV_per_atom": 3.2, "band_gap_eV": 1.3, "gap_is_direct": false, "least_direct_gap_eV": 1.37, "density_g_per_cm3": 3.71, "volume_Å3_per_atom": 22.0, "magnetic_order": "none", "dimensions_of_bonding": 1, "is_polar": false, "nearest_neighbours_Å": {"As–S": 2.25}, "neighbours": {"As1": "3 S (1 at 2.29 and 2 at 2.34 Å) [AsS₃ trigonal pyramid]", "As2": "5 S (1 at 2.25, 2 at 2.53 and 2 at 2.64 Å) [AsS₅ square pyramid]", "S1": "3 As (1 at 2.25 and 2 at 2.64 Å)", "S2": "3 As (1 at 2.29 and 2 at 2.53 Å)", "S3": "2 As at 2.34 Å (98° apart)"}, "lowest_mixture_of_other_formulas": [{"formula": "As4S5", "space_group": "P2_1/m", "share_of_atoms": 0.6, "formation_energy_eV_per_atom": -0.159, "structure_is_from": "the Materials Project"}, {"formula": "AsS2", "space_group": "P2_1", "share_of_atoms": 0.4, "formation_energy_eV_per_atom": -0.125, "structure_is_from": "the Materials Project"}], "energy_above_that_mixture_meV_per_atom": 19}, "measured": ["Measured on As2S3 (monoclinic alpha (orpiment), P21/c): band gap 2.7 eV (optical absorption).", "Measured on As2S3 (phase not stated): cohesive energy 3.32 eV per atom (heats of formation).", "Measured on As2S3 (orpiment, P21/c): density 3.43 g/cm³ (298 K).", "Measured on As2S3 (phase not stated): density 3.48 g/cm³ (specific gravity relative to water).", "Measured on As2S3 (orpiment, P21/c): density 3.5 g/cm³ (specific gravity of mineral).", "Measured on As2S3 (P21/c): formation enthalpy -92 kJ/mol, or -0.19 eV per atom (with the value derived for the crystal, at 298 K, by fluorine combustion calorimetry).", "Measured on As2S3 (orpiment, P21/c): formation enthalpy -96.2 kJ/mol (298.15 K).", "Measured on As2S3 (amorphous): formation enthalpy -66.9 kJ/mol, or -0.139 eV/atom (298.15 K).", "Measured on As2S3 (amorphous): optical gap 2.34 eV (optical absorption).", "Measured on As2S3 (amorphous): optical gap 2.35 eV.", "Measured on As2S3 (phase not stated): smallest direct gap 2.9 eV (single crystal, 10 K, strong direct-transition edge, optical absorption).", "Measured on As2S3 (phase not stated): smallest direct gap 2.9 eV (single crystal, optical absorption and reflectivity).", "Measured on As2S3 (P21/c): volume 23.14 Å³/atom (diffraction).", "Measured on As2S3 (P21/c): volume 23.38 Å³/atom (diffraction)."], "structure": {"cell": {"a": 11.213, "b": 3.536, "c": 11.1}, "sites": [["As", "4c", 0.0513, 0.25, 0.1741], ["As", "4c", 0.369, 0.25, 0.9596], ["S", "4c", 0.054, 0.25, 0.6182], ["S", "4c", 0.2023, 0.25, 0.3127], ["S", "4c", 0.3685, 0.25, 0.5617]], "relaxed_in": "r²SCAN+rVV10", "before_relaxation": {"source": "a calculated one from the Open Quantum Materials Database", "space_group": "Pnma", "cell": {"a": 11.865, "b": 3.575, "c": 11.031}, "sites": [["As", "4c", 0.0515, 0.25, 0.1726], ["As", "4c", 0.3749, 0.25, 0.9609], ["S", "4c", 0.0497, 0.25, 0.6214], ["S", "4c", 0.1948, 0.25, 0.3152], ["S", "4c", 0.3704, 0.25, 0.5597]]}}, "notes_on_the_results": {"notes": ["A learned potential took the relaxation's first steps, and DFT finished it. Its relaxation looked for no distortion of lower symmetry, except any that an order of spins or orbitals brings. A separate calculation of its harmonic phonons, in the same method, gave an imaginary mode. That may mean that the crystal would distort at 0 K. These values are for the structure as given.", "Through its 3 S, As1 shares corners with 4 As (As–S–As 98 to 101°). Through its 5 S, As2 shares edges with 4 As, and corners with 2 As (As–S–As 101°).", "The strongest bonds, judged by their lengths, form chains, and the shortest contact between those is As–S at 3.32 Å.", "The crystal lies 46 meV per atom above another structure of this formula, a measured one (COD 9008211) in space group P2_1/c, whose strongest bonds, judged by their lengths, form layers. That structure has a formation energy of −0.172 eV per atom and 23.6 Å³ per atom, and is listed with 20 atoms in its primitive cell. On its own mesh of k-points, that structure's gap is 2.1 eV in r²SCAN+rVV10.", "No moments survive from a start with parallel spins.", "The band gap is indirect, from a point near k = (0.37, 0.1, 0.01) to the zone-boundary point k = (0.5, 0, 0.5). The least direct gap lies at a point near k = (0.33, 0, 0.44). Here k is in the reciprocal axes of the conventional cell."]}, "run_times": {"relaxation_and_ground_state": ["The learned potential PET-MAD, first guess at the structure, which DFT may not use (20 atoms): 15 s on 4 vCPUs (AMD EPYC).", "r²SCAN+rVV10 single point (20 atoms, 24 k-points, spin-polarised): 27 s on 4 vCPUs (AMD EPYC).", "r²SCAN+rVV10 relaxation, 3 runs (20 atoms): from 9 s (24 k-points, 2 steps) to 20 s (24 k-points, 10 steps) on 16 vCPUs (AMD EPYC), summing to 43 s.", "r²SCAN+rVV10 single point with band energies, 3 runs (20 atoms, 24 k-points): from 8 s (bands at 15 k-points) to 16 s (bands at 64 k-points) on 16 vCPUs (AMD EPYC), summing to 39 s.", "r²SCAN+rVV10 single point with band energies (20 atoms, 24 k-points, bands at 10 k-points): 15 s on 4 vCPUs (AMD EPYC).", "Together these used 26 vCPU-minutes."]}}